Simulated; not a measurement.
{"formula": "Ca3Mn2Ir2O12", "space_group": "P1", "property": "Mössbauer parameters", "of": {"nucleus": "193Ir"}, "method": {"name": "r²SCAN", "program": "dft", "known_error": "These runs use the DFT code's usual PAW data, as the ground state did."}, "notes": ["The hyperfine field rests on the calculated magnetic order, leaves out its orbital and dipolar parts, which can be as large, and isn't given as a value. It has hardly been tested at this nucleus, and may be several times off.", "Spin–orbit coupling is left out, which can move the gradients at and beside Ir. In our tests it moved some heavy elements' by next to nothing, and Bi's in Bi₂Se₃ by over half.", "The gradients are those of the magnetic state, whose order, uneven filling of the orbitals or slight distortion can give a site a gradient or an asymmetry that the structure's symmetry forbids.", "The gradient at Ir depends on how its open d shell is filled, which spin–orbit coupling, left out here, can change. In our tests on four salts of Fe with nearly degenerate d orbitals, the splittings were mostly 1.6 to 3 times too large.", "The remaining notes are on the crystal's structure and ground state.", "The magnetic orders were compared without spin–orbit coupling, which is strong on Ir, and can change which is lowest.", "r²SCAN+U can choose the wrong magnetic order, or give one to a crystal that really has none."], "caution": "The crystal's structure or ground state is in some doubt; see the notes after the results.", "structure": {"cell": {"a": 5.271, "b": 5.382, "c": 7.546, "alpha": 90.12, "beta": 90.05, "gamma": 90.73}, "sites": [["Ca", "1a", 0, 0, 0], ["Ca", "1a", 0.0189, 0.9006, 0.4987], ["Ca", "1a", 0.4945, 0.3981, 0.4999], ["Mn", "1a", 0.0066, 0.4502, 0.242], ["Mn", "1a", 0.5118, 0.9423, 0.7553], ["Ir", "1a", 0.0079, 0.4506, 0.7567], ["Ir", "1a", 0.5113, 0.944, 0.2416], ["O", "1a", 0.1011, 0.4373, 0.9993], ["O", "1a", 0.2124, 0.1541, 0.7095], ["O", "1a", 0.2132, 0.1528, 0.288], ["O", "1a", 0.2992, 0.6632, 0.6948], ["O", "1a", 0.2981, 0.6588, 0.3026], ["O", "1a", 0.4249, 0.9114, -0.0017], ["O", "1a", 0.59, 0.9748, 0.4984], ["O", "1a", 0.715, 0.2433, 0.2012], ["O", "1a", 0.7152, 0.2402, 0.7974], ["O", "1a", 0.8191, 0.7544, 0.2169], ["O", "1a", 0.8201, 0.7576, 0.7812], ["O", "1a", 0.923, 0.4606, 0.4996]], "relaxed_in": "r²SCAN+U (U = 1.7 eV on Mn)", "starting_structure": "a calculated one from the Materials Project"}, "values": {"sites": {"Ir1": {"isomer_shift_mm_per_s": 0.04, "quadrupole_splitting_mm_per_s": 1.23, "Vzz_1e21_V_per_m2": 7.89, "asymmetry": 0.27, "Vzz_axis": "at 60° to its shortest bond (to O)", "contact_hyperfine_field_T": null}, "Ir2": {"isomer_shift_mm_per_s": 0.02, "quadrupole_splitting_mm_per_s": 1.91, "Vzz_1e21_V_per_m2": 11.5, "asymmetry": 0.69, "Vzz_axis": "at 64° to its shortest bond (to O)", "contact_hyperfine_field_T": null}}, "mean_isomer_shift_mm_per_s": 0.03}, "ground_state": {"method": "r²SCAN+U", "program": "dft", "energy_above_hull_meV_per_atom": 101, "magnetic_order": "ferrimagnetic"}, "notes_on_the_results": {"notes": ["The parameters are for atoms at rest. Velocities are for the γ ray of 73 keV. They are calculated without the U, on the structure and in the magnetic order that r²SCAN+U gave. The splitting has the sign of eQVzz, for the ground level's tabulated quadrupole moment Q of +751 mb (Stone, IAEA, INDC(NDS)-0833, 2021). A site's number counts its element's sites in the structure's order.", "At Ir1 the calculation gives a contact hyperfine field of +74.5 T, counted as positive along the crystal's net spin moment.", "At Ir2 the calculation gives a contact hyperfine field of +73.6 T, counted as positive along the crystal's net spin moment.", "By Löwdin's projections in the DFT code, Ir1's d orbitals hold 6.71 electrons, and dxy + dx²−y² − (dxz + dyz)/2 − dz² is +0.14, with z along the axis of Vzz; Ir2's d orbitals hold 6.71 electrons, and dxy + dx²−y² − (dxz + dyz)/2 − dz² is +0.11, with z along the axis of Vzz. These counts move charge from anions to cations, so they compare only between sites with like neighbours, and to about 0.03 electron. A positive imbalance makes Vzz more positive, but uneven p orbitals, which aren't counted, often outweigh it.", "The isomer shift is against Ir metal, from the density at the nucleus by a straight line that is fitted to the measured shifts of 7 sites. So few sites make the known error itself unsure, and five of them are complex ions, which we calculated in salts of our own choice.", "The remaining notes are on the crystal's structure and ground state.", "The electrons with a U may settle in several states, and this is the lowest that a search found in this cell.", "The crystal comes out as a metal with its U, which suits insulators: a U favours moments, and an order of charges or orbitals that would open a gap can be missed."]}, "run_times": {"this_property": ["r²SCAN single point with electric field gradients (19 atoms, 840 k-points, spin-polarised): 7.5 min on 16 vCPUs (Intel Xeon).", "r²SCAN single point with electric field gradients on a coarser k-mesh as a check (19 atoms, 400 k-points, spin-polarised): 2.6 min on 16 vCPUs (Intel Xeon).", "r²SCAN single point, 3 runs (19 atoms, spin-polarised): from 41 s (48 k-points) to 3.7 min (400 k-points) on 16 vCPUs (AMD EPYC), summing to 7.0 min.", "Together these used 4.6 vCPU-hours."]}}